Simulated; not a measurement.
{"formula": "Rb4MnF6", "space_group": "R-3c", "property": "a calculation that gave no result", "of": {"calculation": "magnetocrystalline anisotropy", "settings": {"functional": "r2SCAN", "self-consistent": false}}, "method": {"name": "magnetocrystalline anisotropy, for the crystal as relaxed in r²SCAN+U (U = 1.7 eV on Mn)", "program": "dft"}, "notes": ["The remaining notes are on the crystal's structure and ground state.", "In our tests on five chlorides and bromides, the gap in r²SCAN with a U was up to 1.5 eV too narrow. We have tested no fluoride, whose gap may be several eV too narrow.", "r²SCAN+U can choose the wrong magnetic order, or give one to a crystal that really has none."], "caution": "The crystal's structure or ground state is in some doubt; see the notes after the results.", "structure": {"cell": {"a": 10.542, "c": 13.329}, "sites": [["Rb", "6a", 0, 0, 0.25], ["Rb", "18e", 0.3645, 0, 0.25], ["Mn", "6b", 0, 0, 0], ["F", "36f", 0.0214, 0.1752, 0.4067]], "relaxed_in": "r²SCAN+U (U = 1.7 eV on Mn)", "starting_structure": "a calculated one from the Alexandria database"}, "ground_state": {"method": "r²SCAN+U", "program": "dft", "energy_above_hull_meV_per_atom": 16, "magnetic_order": "ferromagnetic", "kind_of_order_is_decided_in_this_method": false}, "notes_on_the_results": {"notes": ["The anisotropy is not settled, since the spins' response to spin–orbit coupling comes out unstable in second variation. Self-consistent runs, which don't need that response, weren't made. An unstable response may be the method's fault, or the calculated collinear order may be no minimum.", "The remaining notes are on the crystal's structure and ground state.", "The magnetic order is undecided, since the lowest states are too close to rank with confidence.", "The gap depends on the order: in r²SCAN+U and on the same k-points, another state, with opposed spins and no net moment, has a gap that is 0.10 eV wider."]}, "run_times": {"this_calculation": ["r²SCAN single point with force-theorem magnetic anisotropy, stopped by an error, 3 runs (22 atoms, 3×3×3 k-mesh, spin-polarised): 16 to 27 s each on 16 vCPUs (AMD EPYC), summing to 60 s.", "r²SCAN single point (22 atoms, 3×3×3 k-mesh, spin-polarised): 61 s on 4 vCPUs (Intel Xeon).", "pymatgen, Ewald sums of magnetic dipoles: 1 s on 4 vCPUs (AMD EPYC).", "Together these used 20 vCPU-minutes."]}}